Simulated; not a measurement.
{"formula": "ZrFe2B2", "space_group": "I4/mmm", "property": "electric field gradients and quadrupole couplings", "method": {"name": "r²SCAN", "program": "dft", "known_error": "In our tests on 74 crystals, none a known magnet or with a U, 83 quadrupole couplings lay typically 10% from the measured ones, but small ones can be far off, and in four salts with nearly degenerate d orbitals Fe's Mössbauer splittings were mostly 1.6 to 3 times too large."}, "notes": ["The gradients are for atoms at rest. Vzz is the tensor's principal value of largest size. A coupling is the size of eQVzz/h, for the isotope's tabulated quadrupole moment Q (Stone, IAEA, INDC(NDS)-0833, 2021).", "The gradients are those of the magnetic state, whose order, uneven filling of the orbitals or slight distortion can give a site a gradient or an asymmetry that the structure's symmetry forbids. Where it makes a site's atoms differ, the largest is given. An NQR line leaves out the hyperfine field of that order, which would split it.", "The remaining notes are on the crystal's structure and ground state.", "r²SCAN puts the magnetic metals Cr, Fe and Co too low in energy beside many of their compounds, so one that has been made can seem unstable, most of all where that element is among its competing phases.", "r²SCAN can give a metal moments that are too large, or that the real one lacks, and can choose the wrong order."], "caution": "Some of these results are doubtful; see the notes after them.", "values": {"sites": {"Zr": {"Vzz_1e21_V_per_m2": -2.42, "asymmetry": 0.0, "isotope": "91Zr", "quadrupole_coupling_size_MHz": 10.3, "highest_NQR_line_MHz": 3.09}, "Fe": {"Vzz_1e21_V_per_m2": -0.42, "asymmetry": 0.0}, "B": {"Vzz_1e21_V_per_m2": -0.23, "asymmetry": 0.0, "Vzz_axis": "along c (towards a neighbouring B)", "isotope": "11B", "quadrupole_coupling_size_MHz": 0.225, "highest_NQR_line_MHz": 0.112}}}, "structure": {"cell": {"a": 3.394, "c": 9.26}, "sites": [["Zr", "2a", 0, 0, 0], ["Fe", "4d", 0, 0.5, 0.25], ["B", "4e", 0, 0, 0.4029]], "relaxed_in": "r²SCAN", "starting_structure": "a calculated one from the Open Quantum Materials Database"}, "ground_state": {"method": "r²SCAN", "program": "dft", "energy_above_hull_meV_per_atom": 89, "magnetic_order": "ferromagnetic"}, "notes_on_the_results": {"notes": ["By Löwdin's projections, B's p orbital along the axis of Vzz holds 0.95 electrons, and the two across it 0.95 each on average. These counts move charge from anions to cations, so they compare only between sites with like neighbours, and to about 0.03 electron. In our tests an imbalance of under 0.2 electron followed the gradient poorly.", "At Zr and Fe, a coarser mesh of k-points may change the gradient by up to a quarter, or by 0.04 × 10²¹ V/m² where it is small."]}, "run_times": {"this_property": ["r²SCAN single point with electric field gradients (5 atoms, 6,912 k-points, spin-polarised): 16 s on 16 vCPUs (AMD EPYC).", "r²SCAN single point with electric field gradients (5 atoms, 4,000 k-points, spin-polarised): 32 s on 4 vCPUs (AMD EPYC).", "r²SCAN single point (5 atoms, 1,728 k-points, spin-polarised): 24 s on 4 vCPUs (AMD EPYC).", "Together these used 8.0 vCPU-minutes."]}}